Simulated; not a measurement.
{"formula": "SrTi4O8", "space_group": "C2/m", "property": "Bader charges", "method": {"name": "r²SCAN+U (U = 1.4 eV on Ti), with Bader's analysis of the density", "program": "our DFT code", "known_error": "In our tests on over 100 crystals, our DFT code's and VASP's mean charges of an element differed by 0.01 e in the median, and by about 0.3 e at most, in perchlorates, where our DFT code's match a calculation with all the electrons."}, "notes": ["Sites are numbered by element in the order of the structure's list, and are given only where an element's atoms differ by 0.05 e or more.", "A Bader charge is not an oxidation state: in a salt it's usually smaller, and in an alloy it also counts how the atoms share the space.", "Our own script averages the atoms' charges, and gives any maximum of the density on a bond between two like atoms of a non-metal or metalloid to those atoms.", "The remaining notes are on the crystal's structure and ground state.", "r²SCAN+U can choose the wrong magnetic order, or give one to a crystal that really has none.", "A U can give moments to a compound with one d electron that really has none, as it does the metal SrVO₃, and VO₂, whose ions really pair.", "With a U, an order of the d orbitals can distort a crystal far more than it really does."], "caution": "The crystal's structure or ground state is in some doubt; see the notes after the results.", "structure": {"cell": {"a": 10.42, "b": 5.98, "c": 6.841, "beta": 119.35}, "sites": [["Sr", "2a", 0, 0, 0], ["Ti", "2c", 0, 0, 0.5], ["Ti", "2d", 0, 0.5, 0.5], ["Ti", "4f", 0.25, 0.25, 0.5], ["O", "4i", 0.2201, 0, 0.6626], ["O", "4i", 0.2681, 0, 0.3236], ["O", "8j", 0.0346, 0.2509, 0.3248]], "relaxed_in": "r²SCAN+U (U = 1.4 eV on Ti)", "starting_structure": "a calculated one from the Alexandria database"}, "values": {"mean_charges_e": {"Sr": 1.69, "Ti": 2.19, "O": -1.31}, "charges_of_unlike_sites_e": {"Ti1": 2.05, "Ti2": 2.07, "Ti3": 2.32, "O1": -1.26, "O2": -1.31, "O3": -1.33}, "mean_basin_volumes_Å3": {"Sr": 19.5, "Ti": 7.5, "O": 15.4}}, "ground_state": {"method": "r²SCAN+U", "program": "our DFT code", "energy_above_hull_meV_per_atom": 89, "magnetic_order": "antiferromagnetic", "kind_of_order_is_decided_in_this_method": false}, "notes_on_the_results": {"notes": ["The basins leave out 7% of the cell, where the density is under 0.001 electrons per bohr³.", "The remaining notes are on the crystal's structure and ground state.", "The crystal's relaxation began in space group R-3m with 13 atoms in the primitive cell, and didn't keep that symmetry.", "The magnetic order is undecided, since the states that were compared may fill their orbitals differently.", "Against the structure on which the magnetic orders were first compared, the lowest one's relaxation strains the crystal by up to 1.6% and shifts atoms by up to 0.10 Å."]}, "run_times": {"this_property": ["Our DFT code, r²SCAN+U single point with Bader charges (26 atoms, 128 k-points, spin-polarised): 1.9 min on 16 vCPUs (AMD EPYC)."]}}